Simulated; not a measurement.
{"case": "In in place of Si at the interface of Ti₅Si₃(0001) on Si(111)", "method": "The results below are calculated by density functional theory, and not measured. Each follows the name of its functional. The learned potential PET-MAD relaxed 251 starting structures. From its lowest, undistorted sites and displacements of the best, r²SCAN in our DFT code (PAW, 500 eV, Gaussian smearing of 0.1 eV) relaxed 27 to 0.02 eV/Å on a shifted 3×3 k-mesh, and gave the listed sites' values on 6×6. The slab has a dipole correction. Its two ends are held, at the distance that PET-MAD's relaxation or else the clean cell gave, unless r²SCAN's stress across it was over 0.3 GPa and so reset that. HSE06, also in our DFT code, ran on the whole cell at r²SCAN's structures. Its value is its difference from r²SCAN on 4×4, added to r²SCAN's. Taking that on 3×3 instead moves the energies and shifts that are given by up to 0.02 eV. For 4 of HSE06's sites our DFT code warned that a state with a gap or unpaired electrons might lie lower, which wasn't pursued. Band edges are the bulk crystal's in the same functional, placed in the cell by the potential at its atoms. For the lower density, only each region's lowest site, and any undistorted rival of a distorted one, were relaxed again by r²SCAN in a wider cell, with spin where they had it and values on 3×3. The meshes leave a change of under about 0.03 eV between the densities unresolved. A site has spin only where a moment is given. Nothing has spin–orbit coupling.", "check_against_measurements": "This method failed its check against measurements: r²SCAN missed 14 segregation and partition energies at silicides and germanides by 0.46 eV (root mean square), against 0.28 eV for guessing zero, though nearly all of those rest on one study each and about half weren't at equilibrium. Its shifts at the lowest site missed 22 measured changes in the effective barrier, mostly at unknown densities of dopant, by 0.26 eV, against 0.29 eV for guessing no change, and had the right sign for only 11 of the 15 that were 0.1 eV or more. No measurement tested the segregation energy from the semiconductor's interior, which site is lowest, the barriers themselves, or any value in HSE06 or at the lower density.", "numerical_checks": "In 24 cases at contacts, r²SCAN single points in VASP came within 0.08 eV of our DFT code's for one segregation energy each and any shift, and a finer k-mesh moved those by up to 0.04 eV. A longer search found no lower site for that energy but for a form of Se in Si that only a dense sheet can take. A slab thinner by a fifth moved four dopants' energies at one contact by up to 0.07 eV from the semiconductor's interior and 0.13 eV from the metal's.", "limits": "This is one ordered interface at 0 K, with one dopant atom in each cell. It has no steps, dislocations, vacancies, clusters or second phases, which can dominate a real sample, and nothing tests whether so much of the dopant would dissolve.", "interface": "Calculated figures here are r²SCAN's, unless another method is named. Ti₅Si₃ (Mn₅Si₃ type, space group P6_3/mcm, with a = 7.45 and c = 5.11 Å before straining) is laid with its (0001) face on Si(111), and its [1 −1 0 0] direction along the semiconductor's [1 1 −2]. The semiconductor has r²SCAN's own lattice, and the contact is strained to fit it, by +3.4% both along that direction and across it. That leaves it under a mean tension of 7.8 GPa, which a relaxed film lacks. That stress lowers a dopant's energy inside the contact by about 0.24 eV for each 5 Å³ that it adds, and does the opposite for one that shrinks the crystal. This orientation was picked because it fits a small cell, and needn't be the one in which a real film grows. The Si ends in a plane of 3 Si (a whole one has 4). The next plane has 3 Ti and 3 Si, and the one over it 2 Ti and 1 Si. At the interface, 1 Si lies off the contact's own sites, and is counted with it. The bonds from the semiconductor to the contact, up to 1.2 times the sum of the covalent radii, are 12 Si–Ti of 2.56 to 3.01 Å and 3 Si–Si of 2.37 to 2.53 Å. The slab has 29 Å of the semiconductor under 16 Å of the contact. The contact's far face is held on the strained crystal's sites, and is bare. The clean slab is calculated without spin, though r²SCAN would give the contact moments of up to 0.5 μB an atom. Hydrogen closes every bond of the semiconductor's far face. The learned potential PET-MAD searched over where each crystal ends and how the two lie, with single atoms of Ti and Si added or removed, and r²SCAN relaxed 10 of its lowest structures. The lowest of those was taken. Short anneals with that potential then found no lower arrangement of the same atoms. The search may have missed a lower structure, and kept only abrupt ones, so any mixing or further reaction of the two crystals is left out. The structure wasn't compared with a measured one.", "definitions": "The segregation energy is that of the cell with In on the lowest site found at the interface, less that with it on the lowest found in one side's interior, both in place of Si. It is negative where the dopant prefers the interface, which reaches from about 4.2 Å under the boundary to 4.1 Å over it. The boundary is the height at which Si, below, meets Ti₅Si₃. The energies in sites count from that lowest site at the interface. Every cell is neutral and has one dopant, so in an interior too the dopants form a sheet. Its carriers can pass to the other side, 1 to 2 nm away, so that reference isn't a bulk crystal's at a set Fermi level. The shift is the doped cell's barrier for electrons less the clean cell's, from the electrostatic potential at the deep atoms of each side, so that it includes any band bending in the first 1 to 2 nm. The barrier for holes changes by as much the other way. A barrier lies between the Fermi level and a band edge of bulk Si, and is negative where the Fermi level is in that band. In was also tried in place of Ti or as an interstitial, with DFT only where the potential put that near the lowest. Sites that replace different atoms are compared at the chemical potentials that the crystals Si and Ti₅Si₃ set.", "warnings": ["In r²SCAN the fit leaves Ti₅Si₃ under a mean tension of 7.8 GPa, which can move a misfitting dopant's energy there by tenths of an eV from a relaxed film's.", "Some of these results are doubtful; see the notes after them."], "dopant_density_in_1e14_per_cm2": 1.95, "segregation_energy_eV": {"from the interior of Si": {"r2SCAN": -1.58, "HSE06": -1.77}, "from the interior of Ti₅Si₃": {"r2SCAN": -1.84, "HSE06": -1.93}}, "electron_barrier_shift_eV": {"r2SCAN": 0.02, "HSE06": 0.01}, "lowest_site_at_the_interface": {"relaxed_in": "r2SCAN", "place": "the second atomic layer of Si", "sort": "in place of Si", "height_over_the_boundary_A": -1.5, "neighbours": "2 Si at 2.56 to 2.78 Å and 2 Ti at 2.85 to 2.95 Å", "replaces_atom": 76}, "partition_energy_eV": {"inside Ti₅Si₃ less inside Si": {"r2SCAN": 0.26, "HSE06": 0.16}}, "barriers_eV": {"r2SCAN": {"clean": {"for electrons": 0.5, "for holes": 0.28}, "doped": {"for electrons": 0.52, "for holes": 0.26}}, "HSE06": {"clean": {"for electrons": 0.67, "for holes": 0.49}, "doped": {"for electrons": 0.68, "for holes": 0.48}}}, "at_a_lower_density_in_r2SCAN": {"dopant_density_in_1e14_per_cm2": 0.65, "segregation_energy_eV": {"from the interior of Si": -1.51, "from the interior of Ti₅Si₃": -1.73}, "electron_barrier_shift_eV": -0.01, "neighbours_at_the_interface": "2 Si at 2.55 to 2.79 Å and 2 Ti at 2.86 to 2.93 Å"}, "over_all_sorts_of_site_in_r2SCAN": {"lowest_sort": {"at the interface": "in place of Si", "inside Si": "in place of Si", "inside Ti₅Si₃": "in place of Ti"}, "segregation_energy_eV": {"from the interior of Si": -1.58, "from the interior of Ti₅Si₃": -0.57}, "electron_barrier_shift_eV": 0.02}, "sites": [{"relaxed_in": "r2SCAN", "place": "the interior of Si", "sort": "in place of Si", "height_over_the_boundary_A": -14.0, "neighbours": "4 Si at 2.51 to 2.54 Å", "replaces_atom": 54, "counts_as_the_interface": false, "energy_eV": {"r2SCAN": 1.58, "HSE06": 1.77}, "raises_the_upper_ends_levels_against_the_lowers_by_eV": {"r2SCAN": -0.28}}, {"relaxed_in": "r2SCAN", "place": "the sixth atomic layer of Si", "sort": "in place of Si", "height_over_the_boundary_A": -7.7, "neighbours": "4 Si at 2.52 to 2.54 Å", "replaces_atom": 58, "counts_as_the_interface": false, "energy_eV": {"r2SCAN": 1.5}, "raises_the_upper_ends_levels_against_the_lowers_by_eV": {"r2SCAN": -0.24}}, {"relaxed_in": "r2SCAN", "place": "the third atomic layer of Si", "sort": "in place of Si", "height_over_the_boundary_A": -3.5, "neighbours": "4 Si at 2.51 to 2.70 Å", "replaces_atom": 74, "counts_as_the_interface": true, "energy_eV": {"r2SCAN": 1.03, "HSE06": 1.14}, "electron_barrier_shift_eV": {"r2SCAN": 0.02, "HSE06": 0.09}}, {"relaxed_in": "r2SCAN", "place": "the second atomic layer of Si", "sort": "in place of Si", "height_over_the_boundary_A": -1.6, "neighbours": "3 Si at 2.55 to 2.79 Å and 1 Ti at 2.75 Å", "replaces_atom": 82, "moved_off_that_site_A": 0.4, "largest_move_of_another_atom_A": 0.7, "counts_as_the_interface": true, "energy_eV": {"r2SCAN": 0.39}, "electron_barrier_shift_eV": {"r2SCAN": -0.18}}, {"relaxed_in": "r2SCAN", "place": "the second atomic layer of Si", "sort": "in place of Si", "height_over_the_boundary_A": -1.5, "neighbours": "2 Si at 2.56 to 2.78 Å and 2 Ti at 2.85 to 2.95 Å", "replaces_atom": 76, "counts_as_the_interface": true, "energy_eV": {"r2SCAN": 0.0, "HSE06": 0.0}, "electron_barrier_shift_eV": {"r2SCAN": 0.02, "HSE06": 0.01}}, {"relaxed_in": "r2SCAN", "place": "the second atomic layer of Si", "sort": "in place of Si", "height_over_the_boundary_A": -1.5, "neighbours": "4 Si at 2.58 to 2.85 Å and 1 Ti at 2.84 Å", "replaces_atom": 75, "counts_as_the_interface": true, "energy_eV": {"r2SCAN": 0.34}, "electron_barrier_shift_eV": {"r2SCAN": -0.05}}, {"relaxed_in": "r2SCAN", "place": "the first atomic layer of Si", "sort": "in place of Si", "height_over_the_boundary_A": -0.9, "neighbours": "4 Si at 2.62 to 3.00 Å and 3 Ti at 3.01 to 3.30 Å", "replaces_atom": 83, "counts_as_the_interface": true, "energy_eV": {"r2SCAN": 0.44}, "electron_barrier_shift_eV": {"r2SCAN": -0.05}}, {"relaxed_in": "r2SCAN", "place": "the interior of Ti₅Si₃", "sort": "in place of Ti", "height_over_the_boundary_A": 8.5, "neighbours": "5 Si at 2.76 to 3.09 Å and 10 Ti at 3.11 to 3.35 Å", "replaces_atom": 109, "counts_as_the_interface": false, "energy_eV": {"r2SCAN": 0.57}}, {"relaxed_in": "r2SCAN", "place": "the interior of Ti₅Si₃", "sort": "in place of Si", "height_over_the_boundary_A": 8.5, "neighbours": "9 Ti at 2.75 to 2.88 Å", "replaces_atom": 114, "counts_as_the_interface": false, "energy_eV": {"r2SCAN": 1.84, "HSE06": 1.93}}], "change_in_an_electrons_potential_energy": {"about": "In r²SCAN, with the dopant on that lowest site: the median over the other atoms in slices of 4 Å, against the deep atoms of Si.", "height_over_the_boundary_A": [-29, -26, -22, -18, -14, -10, -6, -2, 2, 6, 10, 14, 16], "eV": [0.0, 0.0, 0.0, 0.0, 0.0, 0.0, -0.01, -0.05, -0.03, -0.02, -0.02, -0.02, -0.02]}, "structures": {"about": "Cartesian positions in Å, both relaxed in r²SCAN. The doped one has the lowest site at the interface, and began from PET-MAD's relaxed structure. Atoms count from 1.", "cell": [[7.6993, 0.0, 0.0], [-3.8496, 6.6678, 0.0], [0.0, 0.0, 60.2608]], "boundary_z": 37.68, "held_atoms": [1, 2, 8, 9, 15, 16, 22, 23, 29, 30, 31, 32, 131, 132, 133, 134, 135, 136, 137, 138], "clean": ["Si -1.913 3.333 7.995", "Si 0.012 4.444 8.754", "Si 0.012 4.442 11.109", "Si 1.936 5.553 11.896", "Si 1.936 5.551 14.253", "Si -3.838 6.663 15.038", "Si -3.838 6.661 17.394", "Si -3.838 6.667 7.996", "Si 1.937 1.110 8.755", "Si 1.937 1.108 11.110", "Si 3.861 2.219 11.897", "Si 3.862 2.217 14.255", "Si -1.913 3.329 15.040", "Si -1.913 3.328 17.397", "Si 1.937 3.333 7.995", "Si 3.862 4.444 8.755", "Si 3.862 4.442 11.110", "Si -1.913 5.553 11.896", "Si -1.913 5.551 14.253", "Si 0.011 6.662 15.040", "Si 0.011 6.661 17.398", "Si 0.012 6.667 7.995", "Si 5.786 1.110 8.755", "Si 5.787 1.108 11.110", "Si 0.012 2.219 11.896", "Si 0.012 2.218 14.253", "Si 1.936 3.329 15.040", "Si 1.936 3.328 17.397", "H -1.914 3.333 6.500", "H -3.838 6.666 6.501", "H 1.938 3.333 6.500", "H 3.862 0.000 6.500", "Si 1.935 1.105 18.182", "Si 1.934 1.103 20.539", "Si 3.861 2.214 21.319", "Si 3.861 2.211 23.674", "Si -1.919 3.324 24.467", "Si -1.922 3.321 26.823", "Si 0.011 4.428 27.583", "Si 0.011 4.418 29.929", "Si 1.910 5.543 30.739", "Si 0.011 4.438 18.187", "Si 0.011 4.437 20.546", "Si 1.938 5.550 21.328", "Si 1.939 5.548 23.686", "Si -3.839 6.658 24.489", "Si -3.838 6.657 26.855", "Si 1.947 1.107 27.620", "Si 1.957 1.110 29.981", "Si 3.867 2.212 30.849", "Si 5.787 1.104 18.181", "Si 5.787 1.103 20.538", "Si 0.010 2.213 21.331", "Si 0.010 2.210 23.690", "Si 1.939 3.323 24.463", "Si 1.942 3.321 26.817", "Si 3.857 4.427 27.634", "Si 3.855 4.422 30.001", "Si -1.897 5.542 30.714", "Si 3.861 4.439 18.181", "Si 3.861 4.437 20.538", "Si -1.916 5.549 21.328", "Si -1.918 5.548 23.686", "Si 0.010 6.658 24.463", "Si 0.010 6.656 26.818", "Si 5.773 1.104 27.618", "Si 5.765 1.103 29.977", "Si 0.007 2.201 30.727", "Si 1.878 5.535 33.091", "Si 3.869 6.615 33.716", "Si 3.847 6.447 36.024", "Si 1.733 1.111 37.039", "Si 3.878 2.238 33.247", "Si -1.846 3.363 33.961", "Si -1.551 3.440 36.352", "Si -0.151 6.390 36.385", "Si -1.858 5.531 33.056", "Si 3.844 -0.011 33.999", "Si 5.790 1.057 36.648", "Si 0.009 2.220 33.074", "Si 1.893 3.337 33.921", "Si 1.706 3.359 36.288", "Si 3.929 4.154 36.874", "Ti 1.299 1.754 39.672", "Ti 5.017 3.960 39.640", "Ti 0.149 4.449 38.188", "Ti 6.133 1.225 41.178", "Ti -0.668 6.205 41.246", "Ti 2.320 4.495 41.277", "Si -1.083 2.188 38.733", "Si -1.732 6.134 38.918", "Si 2.591 3.771 38.798", "Si -0.259 3.547 41.033", "Si -3.319 6.216 41.064", "Si 3.613 2.169 41.117", "Ti 5.141 3.977 42.354", "Ti 1.297 1.763 42.362", "Ti 0.325 4.500 43.645", "Ti 3.242 6.192 43.642", "Ti 4.179 1.201 43.654", "Si -1.043 2.141 43.646", "Si -1.725 6.196 43.679", "Si 2.815 3.572 43.682", "Si 1.278 6.099 39.729", "Ti 3.425 6.341 38.553", "Ti 4.048 1.268 38.544", "Ti 1.293 1.748 44.930", "Ti 5.152 3.966 44.923", "Ti 6.123 1.208 46.183", "Ti -0.643 6.193 46.192", "Ti 2.271 4.511 46.185", "Si -0.207 3.588 46.186", "Si -3.386 6.192 46.185", "Si 3.645 2.132 46.187", "Ti 5.150 3.969 47.450", "Ti 1.301 1.746 49.962", "Ti 1.300 1.747 47.450", "Ti 5.148 3.968 49.965", "Ti 0.331 4.515 48.718", "Ti 3.240 6.194 48.719", "Ti 4.180 1.204 48.721", "Ti 6.120 1.204 51.234", "Ti -0.637 6.191 51.234", "Ti 2.268 4.513 51.234", "Si -1.043 2.136 48.707", "Si -1.713 6.192 48.710", "Si 2.807 3.585 48.707", "Si -0.207 3.579 51.260", "Si -3.384 6.192 51.260", "Si 3.643 2.134 51.262", "Ti 5.151 3.969 52.498", "Ti 1.302 1.746 52.498", "Ti 0.330 4.508 53.761", "Ti 3.246 6.192 53.761", "Ti 4.179 1.207 53.761", "Si -1.043 2.130 53.761", "Si -1.708 6.192 53.761", "Si 2.806 3.586 53.761"], "doped": ["Si -1.913 3.333 7.809", "Si 0.012 4.444 8.568", "Si 0.012 4.448 10.923", "Si 1.936 5.560 11.710", "Si 1.936 5.563 14.066", "Si -3.839 6.675 14.851", "Si -3.839 6.679 17.208", "Si -3.838 6.667 7.809", "Si 1.937 1.110 8.569", "Si 1.937 1.114 10.924", "Si 3.861 2.226 11.711", "Si 3.861 2.230 14.067", "Si -1.914 3.342 14.853", "Si -1.914 3.346 17.210", "Si 1.937 3.333 7.809", "Si 3.862 4.444 8.569", "Si 3.862 4.448 10.923", "Si -1.913 5.560 11.709", "Si -1.914 5.563 14.066", "Si 0.011 6.675 14.852", "Si 0.010 6.679 17.209", "Si 0.012 6.667 7.809", "Si 5.786 1.110 8.569", "Si 5.786 1.114 10.924", "Si 0.012 2.226 11.710", "Si 0.011 2.230 14.067", "Si 1.935 3.342 14.853", "Si 1.935 3.346 17.211", "H -1.914 3.333 6.314", "H -3.838 6.666 6.314", "H 1.938 3.333 6.314", "H 3.862 0.000 6.314", "Si 1.935 1.123 17.994", "Si 1.934 1.126 20.351", "Si 3.859 2.238 21.136", "Si 3.859 2.241 23.492", "Si -1.916 3.353 24.276", "Si -1.916 3.357 26.632", "Si 0.011 4.465 27.415", "Si 0.012 4.466 29.771", "Si 1.939 5.586 30.543", "Si 0.010 4.458 17.998", "Si 0.009 4.462 20.357", "Si 1.935 5.574 21.141", "Si 1.936 5.579 23.500", "Si -3.841 6.692 24.295", "Si -3.841 6.698 26.658", "Si 1.941 1.145 27.437", "Si 1.948 1.153 29.800", "Si 3.862 2.271 30.640", "Si 5.784 1.123 17.993", "Si 5.784 1.126 20.349", "Si 0.008 2.237 21.135", "Si 0.008 2.240 23.491", "Si 1.932 3.352 24.270", "Si 1.932 3.354 26.622", "Si 3.853 4.462 27.408", "Si 3.850 4.459 29.758", "Si -1.928 5.577 30.509", "Si 3.860 4.457 17.996", "Si 3.859 4.461 20.354", "Si -1.917 5.574 21.142", "Si -1.918 5.579 23.501", "Si 0.009 6.689 24.285", "Si 0.009 6.693 26.644", "Si 5.776 1.143 27.438", "Si 5.771 1.152 29.800", "Si 0.009 2.247 30.574", "Si 1.915 5.584 32.894", "Si 3.873 6.675 33.639", "Si 3.932 6.609 35.993", "Si 1.628 1.413 37.206", "Si 3.873 2.308 33.033", "Si -1.859 3.414 33.798", "Si -1.586 3.528 36.199", "In -0.137 6.214 36.145", "Si -1.905 5.568 32.844", "Si 3.831 0.033 33.630", "Si 5.881 1.201 36.679", "Si 0.005 2.266 32.934", "Si 1.895 3.395 33.760", "Si 1.779 3.580 36.130", "Si 3.958 4.271 36.844", "Ti 1.290 1.747 39.720", "Ti 5.043 3.991 39.668", "Ti 0.207 4.289 38.216", "Ti 6.092 1.193 41.190", "Ti -0.684 6.194 41.210", "Ti 2.302 4.479 41.264", "Si -1.119 2.176 38.815", "Si -1.682 6.129 38.811", "Si 2.669 3.715 38.809", "Si -0.262 3.525 41.069", "Si -3.339 6.201 41.096", "Si 3.605 2.166 41.114", "Ti 5.129 3.966 42.361", "Ti 1.286 1.756 42.368", "Ti 0.317 4.495 43.649", "Ti 3.236 6.184 43.653", "Ti 4.167 1.195 43.656", "Si -1.050 2.135 43.649", "Si -1.731 6.189 43.667", "Si 2.804 3.564 43.685", "Si 1.263 6.066 39.681", "Ti 3.437 6.358 38.544", "Ti 4.045 1.268 38.520", "Ti 1.285 1.738 44.934", "Ti 5.144 3.961 44.925", "Ti 6.116 1.203 46.188", "Ti -0.649 6.187 46.189", "Ti 2.264 4.505 46.190", "Si -0.212 3.581 46.188", "Si -3.394 6.186 46.190", "Si 3.639 2.126 46.187", "Ti 5.145 3.964 47.451", "Ti 1.298 1.742 49.963", "Ti 1.293 1.743 47.453", "Ti 5.146 3.966 49.966", "Ti 0.328 4.511 48.719", "Ti 3.237 6.190 48.721", "Ti 4.176 1.200 48.720", "Ti 6.119 1.202 51.237", "Ti -0.638 6.189 51.235", "Ti 2.266 4.512 51.234", "Si -1.046 2.132 48.710", "Si -1.716 6.188 48.711", "Si 2.803 3.581 48.709", "Si -0.209 3.577 51.261", "Si -3.385 6.190 51.261", "Si 3.642 2.133 51.262", "Ti 5.151 3.969 52.498", "Ti 1.302 1.746 52.498", "Ti 0.330 4.508 53.761", "Ti 3.246 6.192 53.761", "Ti 4.179 1.207 53.761", "Si -1.043 2.130 53.761", "Si -1.708 6.192 53.761", "Si 2.806 3.586 53.761"]}, "notes_on_the_results": {"warnings": ["Inside Ti₅Si₃, r²SCAN puts In 1.27 eV lower in place of Ti, so the main value from there isn't counted from its lowest site."]}, "run_times": ["r²SCAN relaxation in our DFT code, 31 runs (138 to 139 atoms): 186 to 670 s each on 16 vCPUs (AMD EPYC).", "search of the dopant's sites with the learned potential PET-MAD (138 atoms): 390 s on 16 vCPUs (Intel Xeon).", "r²SCAN single point in our DFT code, 25 runs (2 to 138 atoms): 3 to 708 s each on 16 vCPUs (AMD EPYC).", "HSE06 single point in our DFT code, 10 runs (138 atoms): 265 to 533 s each on 32 vCPUs (AMD EPYC).", "r²SCAN relaxation in our DFT code, 4 runs (414 atoms): 566 to 906 s each on 32 vCPUs (AMD EPYC).", "r²SCAN single point in our DFT code, 4 runs (414 atoms): 227 to 720 s each on 32 vCPUs (AMD EPYC).", "r²SCAN band edges of a bulk crystal in our DFT code, 2 runs (2 atoms): 5 s each on 16 vCPUs (AMD EPYC).", "HSE06 band edges of a bulk crystal in our DFT code (2 atoms): 7 s on 16 vCPUs (AMD EPYC)."]}